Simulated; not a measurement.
{"formula": "BaMnPuO6", "space_group": "P-31c", "property": "magnetic ground state among collinear orders", "method": {"name": "r²SCAN", "program": "dft", "known_error": "On compounds of Ce, Yb and the actinides in our tests, it told rightly whether a magnet has a net moment or is an antiferromagnet in 29 of 41, and gave moments to 30 of 43 that have no magnetic order."}, "notes": ["The moments are spins alone, and a site's is that within a sphere whose radius is about 0.4 of its atom's shortest bond.", "The values with spin–orbit coupling rest on a further run, with no atom moved and the spins started along c. All the others leave it out. A small change in an actinide's spin doesn't show that the coupling matters little.", "A partly filled 5f shell has several states in r²SCAN, and a calculation can end in one that is up to 0.1 eV per atom above the lowest, with another gap and another ranking of the magnetic orders.", "The moments on plutonium are the spins alone, without the orbital moment, which opposes the spin and is usually as large or larger. The real moments on plutonium, and their order, may be quite different, or they may vanish.", "r²SCAN puts the filled 5f levels of plutonium too high and the empty ones too low, so the real gap may be much wider than r²SCAN's, as it was by 1.5 to 2 eV in our tests of three dioxides."], "caution": "Some of these results are doubtful; see the notes after them.", "structure": {"cell": {"a": 5.296, "c": 11.513}, "sites": [["Ba", "2b", 0, 0, 0], ["Mn", "2c", "1/3", "2/3", 0.25], ["Pu", "2d", "2/3", "1/3", 0.25], ["O", "12i", 0.0217, 0.3877, 0.1561]], "relaxed_in": "r²SCAN", "starting_structure": "a calculated one from the Alexandria database"}, "values": {"magnetic_order": "ferromagnetic", "kind_of_order_is_decided_in_this_method": false, "net_moment_μB_per_formula_unit": 5.0, "magnetisation_T": 0.42, "site_moments_μB": {"Mn": 2.44, "Pu": 2.08, "O": [-0.02, -0.06, -0.1]}, "with_spin_orbit": {"sizes_of_spin_moments_μB": {"Mn": 2.44, "Pu": 1.91}, "net_spin_moment_μB_per_formula_unit": 4.88}, "without_it_on_the_same_k_points": {"sizes_of_spin_moments_μB": {"Mn": 2.44, "Pu": 2.08}, "net_spin_moment_μB_per_formula_unit": 5.0}, "list_of_orders_from_another_structure_or_filling": [{"order": "parallel spins", "energy_meV_per_magnetic_atom": 0}, {"order": "spins opposed in none of the Mn–Pu pairs at 3.06 Å and all at 5.76 Å", "energy_meV_per_magnetic_atom": 0.1}, {"order": "spins opposed in 1/3 of the Mn–Pu pairs at 3.06 Å and half at 5.76 Å", "energy_meV_per_magnetic_atom": 13.2}, {"order": "spins opposed in 1/3 of the Mn–Pu pairs at 3.06 Å and none at 5.76 Å", "energy_meV_per_magnetic_atom": 19.9}, {"order": "spins opposed in all of the Mn–Pu pairs at 3.06 Å and none at 5.76 Å", "energy_meV_per_magnetic_atom": 48}, {"order": "Mn opposed to Pu (spins opposed in all of the Mn–Pu pairs at 3.06 Å and all at 5.76 Å)", "energy_meV_per_magnetic_atom": 48}]}, "ground_state": {"method": "r²SCAN", "program": "dft", "energy_above_hull_meV_per_atom": 72}, "notes_on_the_results": {"notes": ["By their coarse meshes of k-points, the list's energies can be several meV off.", "The runs in the list of orders had another structure, spin state or filling of the orbitals than the ground state, so their energies don't measure the coupling of its spins.", "The magnetic order is undecided, since the lowest states are too close to rank with confidence. One of them has opposed spins and no net moment, and the values are for another.", "This is the lowest state found from 32 collinear starts. The list's distances and energies, per Mn or Pu atom, are from rougher runs with fewer k-points, on one structure close to the final one. With the two compared states relaxed and with the full k-points, the best other state lies 0.1 meV per Mn or Pu atom higher. The list leaves out further states, from +26 up.", "Parallel spins gain 116 meV per Mn or Pu atom on leaving the crystal's symmetry, under which the electrons share a degenerate level's orbitals equally. That comes from filling some of those orbitals rather than others, together with the distortion, and mostly from the filling if the atoms hardly move.", "A distortion to a lower symmetry strains the crystal by up to 0.4% and shifts atoms by up to 0.06 Å, which is averaged out in the structure that is given. Before that averaging, Mn has 6 O (2 at 1.85, 2 at 1.90 and 2 at 1.97 Å); Pu has 6 O (2 at 2.00, 2 at 2.07 and 2 at 2.11 Å)."]}}